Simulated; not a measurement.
{"formula": "BaMg2Sb2", "space_group": "P-3m1", "property": "quasiparticle band gap", "method": {"name": "G₀W₀ from r²SCAN, without phonons or spin–orbit coupling, but for the values that name the coupling", "program": "dft", "known_error": "In our tests on 16 semiconductors with heavy atoms, none an oxide, G₀W₀ from r²SCAN missed the measured band gap by 0.2 eV on average without spin–orbit coupling, and by 0.13 with it."}, "notes": ["For the gap with spin–orbit coupling, each band edge is moved as the coupling moves it in r²SCAN.", "The DFT code gives the quasiparticle levels, and our own scripts extrapolate them in plane waves and k-points and interpolate them onto a denser mesh of k-points.", "Coordinates of k are in the reciprocal axes of the conventional cell."], "caution": "The crystal's structure or ground state is in some doubt; see the notes after the results.", "structure": {"cell": {"a": 4.773, "c": 8.145}, "sites": [["Ba", "1a", 0, 0, 0], ["Mg", "2d", "1/3", "2/3", 0.3764], ["Sb", "2d", "1/3", "2/3", 0.7316]], "relaxed_in": "r²SCAN+rVV10", "starting_structure": "a measured one from the Crystallography Open Database"}, "values": {"band_gap_eV": 1.72, "gap_type": "indirect", "valence_top_at": "Γ", "conduction_bottom_at": "M", "least_direct_gap_eV": 2.51, "least_direct_gap_at": "near k = (0, 0, 0.07)", "numerical_error_eV": 0.06, "quasiparticle_weight_at_valence_top": 0.77, "quasiparticle_weight_at_conduction_bottom": 0.78, "gap_between_the_same_states_in_r²SCAN_eV": 1.19, "gap_between_the_same_states_with_bare_exchange_eV": 5.7, "band_gap_with_spin_orbit_eV": 1.52, "least_direct_gap_with_spin_orbit_eV": 2.32}, "ground_state": {"method": "r²SCAN+rVV10", "program": "dft", "energy_above_hull_meV_per_atom": 0, "band_gap_eV": 1.16, "band_gap_with_spin_orbit_eV": 0.95, "magnetic_order": "none"}, "notes_on_the_results": {"notes": ["G₀W₀ starts from r²SCAN without rVV10, whose gap on this structure is 1.19 eV.", "On 144 k-points, with the screening and the empty bands cut off at 100 eV, G₀W₀'s gap is an unconverged 1.58 eV. Extrapolating the mesh, from 64 and 144 points, changes that by +0.01 eV. Extrapolating the basis, by runs with harder PAW files and cutoffs of up to 260 eV on a coarser mesh, and by a remainder that is fitted to higher cutoffs in small cells, changes it by +0.13 eV. The numerical error is about ±0.06 eV, mostly from the basis.", "The remaining notes are on the crystal's structure and ground state.", "Learned potentials relaxed some other structures of this formula and put them higher, and DFT didn't calculate them, so one may still be lower."]}, "run_times": {"this_property": ["G₀W₀@r²SCAN quasiparticle energies with their ground state, 5 runs (5 atoms): from 7 s (4 k-points, 395 bands, 100 eV screening cutoff) to 29 s (4 k-points, 1,566 bands, 260 eV screening cutoff) on 4 vCPUs (AMD EPYC), summing to 84 s.", "G₀W₀@r²SCAN quasiparticle energies with their ground state (5 atoms, 144 k-points, 395 bands, 100 eV screening cutoff): 22 s on 16 vCPUs (AMD EPYC).", "r²SCAN+rVV10 single point with band energies, 2 runs (5 atoms, 75 k-points): 5 s (bands at 1 k-point) and 7 s (bands at 27 k-points) on 4 vCPUs (AMD EPYC).", "r²SCAN single point, 2 runs (5 atoms): 6 s (75 k-points) and 9 s (288 k-points) on 4 vCPUs.", "r²SCAN single point with band energies, 3 runs (5 atoms, 75 k-points): from 7 s (bands at 18 k-points) to 12 s (bands at 68 k-points) on 4 vCPUs (AMD EPYC), summing to 30 s.", "r²SCAN+SOC single point with band energies (5 atoms, 75 k-points, with a search for the band edges over many further k-points): 8 s on 16 vCPUs (AMD EPYC).", "Together these used 17 vCPU-minutes."]}}